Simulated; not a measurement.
{"formula": "Y4PdPt3", "space_group": "Pmm2", "property": "electric field gradients and quadrupole couplings", "method": {"name": "r²SCAN", "program": "our DFT code", "known_error": "These runs use's own PAW data, which differ from the ground state's."}, "notes": ["The gradients are for atoms at rest. Vzz is the tensor's principal value of largest size. A coupling is the size of eQVzz/h, for the isotope's tabulated quadrupole moment Q (Stone, IAEA, INDC(NDS)-0833, 2021). A site's number counts its element's sites in the structure's order.", "Spin–orbit coupling is left out, which can move the gradients at and beside Pt. In our tests it moved some heavy elements' by next to nothing, and Bi's in Bi₂Se₃ by over half."], "caution": "Some of these results are doubtful; see the notes after them.", "values": {"sites": {"Y1": {"Vzz_1e21_V_per_m2": 2.64, "asymmetry": 0.01}, "Y2": {"Vzz_1e21_V_per_m2": 1.17, "asymmetry": 0.43}, "Y3": {"Vzz_1e21_V_per_m2": 1.21, "asymmetry": 0.3}, "Y4": {"Vzz_1e21_V_per_m2": -1.79, "asymmetry": 0.43}, "Pd": {"Vzz_1e21_V_per_m2": -6.4, "asymmetry": 0.69, "isotope": "105Pd", "quadrupole_coupling_size_MHz": 102, "highest_NQR_line_MHz": 28.5}, "Pt1": {"Vzz_1e21_V_per_m2": -15.4, "asymmetry": 0.69, "Vzz_axis": "along b"}, "Pt2": {"Vzz_1e21_V_per_m2": -17.0, "asymmetry": 0.62, "Vzz_axis": "along b"}, "Pt3": {"Vzz_1e21_V_per_m2": -14.7, "asymmetry": 0.83, "Vzz_axis": "along b"}}}, "structure": {"cell": {"a": 3.774, "b": 4.48, "c": 10.492}, "sites": [["Y", "1a", 0, 0, 0], ["Y", "1b", 0, 0.5, 0.2735], ["Y", "1c", 0.5, 0, 0.4951], ["Y", "1d", 0.5, 0.5, 0.7729], ["Pd", "1a", 0, 0, 0.7212], ["Pt", "1b", 0, 0.5, 0.5513], ["Pt", "1c", 0.5, 0, 0.2221], ["Pt", "1d", 0.5, 0.5, 0.0467]], "relaxed_in": "r²SCAN", "starting_structure": "a calculated one from the Alexandria database"}, "ground_state": {"method": "r²SCAN", "program": "our DFT code", "energy_above_hull_meV_per_atom": 9, "magnetic_order": "none"}, "notes_on_the_results": {"notes": ["By Löwdin's projections in our DFT code, Pt1's d orbitals hold 9.08 electrons, and dxy + dx²−y² − (dxz + dyz)/2 − dz² is +0.02, with z along the axis of Vzz; Pt2's d orbitals hold 9.07 electrons, and dxy + dx²−y² − (dxz + dyz)/2 − dz² is +0.02, with z along the axis of Vzz; Pt3's d orbitals hold 9.07 electrons, and dxy + dx²−y² − (dxz + dyz)/2 − dz² is +0.03, with z along the axis of Vzz. These counts move charge from anions to cations, so they compare only between sites with like neighbours, and to about 0.03 electron. A positive imbalance makes Vzz more positive, but uneven p orbitals, which aren't counted, often outweigh it.", "The gradient at Pd, Pt1, Pt2 and Pt3 is what is left of large parts that cancel. In our repeats of gradients over 0.3 × 10²¹ V/m² that passed our other checks, our DFT code's and VASP's sizes differed by over a quarter at 3 of 36 sites of Pd.", "At Y1, Y2, Y3, Y4 and Pd, a coarser mesh of k-points may change the gradient by up to a quarter, or by 0.04 × 10²¹ V/m² where it is small.", "We haven't compared a gradient at Pt1, Pt2 and Pt3 with measurement, so the known error doesn't cover it.", "Where the asymmetry is near 1, Vzz's sign and axis say little.", "The remaining notes are on the crystal's structure and ground state.", "The crystal lies 9 meV per atom above another structure of this formula, one from OQMD in space group Pm."]}, "run_times": {"this_property": ["Our DFT code, r²SCAN single point with electric field gradients (8 atoms, 2,160 k-points): 3.3 min on 4 vCPUs (Intel Xeon).", "Our DFT code, r²SCAN single point with electric field gradients on a coarser k-mesh as a check (8 atoms, 1,080 k-points): 2.0 min on 4 vCPUs (Intel Xeon).", "Our DFT code, r²SCAN single point (8 atoms, 504 k-points): 52 s on 4 vCPUs (AMD EPYC).", "Together these used 25 vCPU-minutes."]}}